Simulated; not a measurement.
{"material": "amorphous Ge₀.₆Si₀.₄O₂ on Si", "family": "amorphous insulators on silicon, germanium and other cubic channels", "design": {"channel": "Si", "host": "Ge", "guest": "Si", "share": 0.4, "nitrogen": 0}, "what": "one cell of amorphous Ge₀.₆Si₀.₄O₂", "formula": "Ge23O76Si15", "method": "Quenched from the melt with the learned potential PET-MAD, which also gave the vibrations, and relaxed with its cell in r²SCAN (our DFT code). The gap with vibrations is from one snapshot, so its difference from the gap at rest is noisy. A gap is at Γ. It passes over one filled level for every 20 anions, and up to as many empty ones that are spread over fewer than ten atoms. The optical permittivity is from r²SCAN in VASP.", "check_against_measurements": {"summary": "This method failed its check, against internal photoemission from one group on 12 channels and photoemission from seven groups on silicon. Between channels, a change in the insulator's conduction edge over the channel's valence edge was 0.68 eV off (root mean square), where 0.5 was allowed and predicting no change gives 0.70. A change of insulator was 0.69 eV off for electrons, against 0.64, and 0.87 for holes, against 0.92. Without silica, both were about twice as far off as predicting no change. Against internal photoemission, the conduction edges of insulators other than silica lay 0.5 eV too low on silicon, on average, and 0.5 eV too high on germanium. Barriers for holes were 0.7 eV too high on average, and Al₂O₃'s and HfO₂'s on silicon 0.9 to 2.3 eV too high. Nine of the alloy channels weren't compared, SiGe among them. The channel's gap, which the barrier for electrons subtracts, is unchecked, as are the density, the permittivity and the bonds.", "properties": {}}, "caveats": ["By our own rule, a cell is partly crystallised if its cations' strongest Bragg peak is over half a perfect crystal's. Glassy ones have 0.15 to 0.4 of it, and some lie between.", "The hybrid's gaps of these glasses can miss those of real films by about 2 eV either way. Silica's is 9.9 eV against a measured 8.9 (Afanas'ev and Stesmans, 2000)."], "quench_ps": 14.7, "partly_crystallised": false, "density_g_cm3": 3.031, "optical_permittivity_zz": 2.319, "gap_ev": {"r2scan": 4.568, "hse06": 5.808, "dielectric_dependent_pbe0": 8.56, "dielectric_dependent_pbe0_with_vibrations": 8.115}, "cations": {"Ge": {"anions_around": 4.0, "median_bond_angstrom": 1.745}, "Si": {"anions_around": 4.0, "median_bond_angstrom": 1.622}}, "largest_force_left_ev_angstrom": 0.031, "structure_from_learned_potential": {"lattice_angstrom": [[12.148, 0.0, 0.0], [0.0, 12.148, 0.0], [0.0, 0.0, 12.148]], "sites_fractional": [["Ge", 0.6149, 0.5249, 0.7179], ["O", 0.441, 0.3414, 0.7258], ["O", 0.0845, 0.6704, 0.8262], ["O", 0.9243, 0.4138, 0.4262], ["O", 0.7782, 0.8199, 0.594], ["O", 0.7551, 0.9927, 0.9628], ["Ge", 0.2235, 0.4605, 0.9741], ["Ge", 0.6493, 0.5339, 0.0719], ["O", 0.0908, 0.3386, 0.5907], ["Si", 0.994, 0.0766, 0.5117], ["O", 0.2299, 0.1883, 0.4804], ["O", 0.956, 0.0588, 0.2229], ["Si", 0.3095, 0.3532, 0.7424], ["O", 0.5427, 0.0754, 0.7574], ["O", 0.3364, 0.8026, 0.195], ["O", 0.6204, 0.9558, 0.1626], ["O", 0.712, 0.0566, 0.3437], ["Si", 0.4187, 0.4842, 0.1294], ["O", 0.5191, 0.8358, 0.7676], ["O", 0.1746, 0.0818, 0.9318], ["Ge", 0.6609, 0.9299, 0.2977], ["Ge", 0.9886, 0.3662, 0.8886], ["O", 0.0691, 0.1071, 0.6193], ["O", 0.5141, 0.4983, 0.0346], ["Ge", 0.6466, 0.2756, 0.084], ["Ge", 0.4474, 0.7132, 0.7374], ["O", 0.8195, 0.5773, 0.2957], ["O", 0.8654, 0.8079, 0.9131], ["O", 0.2558, 0.2336, 0.7116], ["O", 0.778, 0.2616, 0.3723], ["O", 0.4448, 0.0948, 0.4736], ["O", 0.6445, 0.2477, 0.945], ["O", 0.7412, 0.5906, 0.972], ["O", 0.1338, 0.1521, 0.2358], ["Si", 0.6412, 0.1301, 0.6856], ["Si", 0.7997, 0.9478, 0.6294], ["O", 0.3516, 0.8876, 0.4972], ["O", 0.9654, 0.4651, 0.7871], ["O", 0.0366, 0.2379, 0.8392], ["Ge", 0.1559, 0.617, 0.4099], ["Ge", 0.0845, 0.0232, 0.2867], ["O", 0.5767, 0.4488, 0.6013], ["Si", 0.3357, 0.6853, 0.2557], ["O", 0.7391, 0.1943, 0.755], ["O", 0.4433, 0.6938, 0.595], ["O", 0.0741, 0.556, 0.6146], ["Si", 0.2902, 0.926, 0.1949], ["Ge", 0.3651, 0.2104, 0.4403], ["O", 0.2161, 0.7062, 0.5066], ["O", 0.3405, 0.9757, 0.8308], ["Ge", 0.6392, 0.9319, 0.0237], ["Ge", 0.483, 0.9643, 0.8244], ["Si", 0.1546, 0.4549, 0.5804], ["Si", 0.4767, 0.2838, 0.2449], ["O", 0.6489, 0.7913, 0.9965], ["Ge", 0.7791, 0.7288, 0.9964], ["O", 0.394, 0.606, 0.1705], ["O", 0.9608, 0.1931, 0.4542], ["Si", 0.6977, 0.1834, 0.3017], ["Ge", 0.0409, 0.1282, 0.9341], ["Ge", 0.0079, 0.5923, 0.7364], ["O", 0.3102, 0.7238, 0.7778], ["Ge", 0.4267, 0.9699, 0.4071], ["O", 0.9013, 0.6809, 0.706], ["O", 0.0156, 0.6365, 0.3955], ["O", 0.1871, 0.4826, 0.4536], ["O", 0.2114, 0.6421, 0.2806], ["O", 0.083, 0.4243, 0.9838], ["O", 0.5768, 0.2381, 0.3222], ["O", 0.8312, 0.9512, 0.758], ["O", 0.4653, 0.4167, 0.2354], ["O", 0.2796, 0.3873, 0.8655], ["O", 0.2449, 0.6033, 0.9708], ["O", 0.5482, 0.8995, 0.3811], ["O", 0.3074, 0.4237, 0.0845], ["O", 0.6866, 0.4315, 0.8005], ["Si", 0.5091, 0.3333, 0.6099], ["O", 0.1602, 0.9167, 0.2303], ["O", 0.7018, 0.4064, 0.1138], ["Si", 0.9073, 0.2898, 0.3778], ["O", 0.641, 0.6327, 0.1782], ["O", 0.4041, 0.6918, 0.3706], ["O", 0.0672, 0.003, 0.4265], ["O", 0.4226, 0.3231, 0.509], ["O", 0.2618, 0.4485, 0.66], ["O", 0.6899, 0.6418, 0.6826], ["O", 0.9577, 0.283, 0.2533], ["O", 0.8534, 0.3311, 0.9262], ["O", 0.0051, 0.1992, 0.0553], ["O", 0.5206, 0.9787, 0.9622], ["O", 0.8204, 0.611, 0.5172], ["O", 0.5057, 0.5907, 0.788], ["Ge", 0.7342, 0.3046, 0.8487], ["Ge", 0.3549, 0.744, 0.4952], ["O", 0.6952, 0.0305, 0.6145], ["O", 0.8955, 0.9992, 0.5531], ["O", 0.1883, 0.835, 0.9439], ["O", 0.8433, 0.7359, 0.1253], ["Ge", 0.2539, 0.964, 0.945], ["O", 0.963, 0.0103, 0.9147], ["Ge", 0.7601, 0.6924, 0.2355], ["Ge", 0.8989, 0.555, 0.412], ["Si", 0.7982, 0.6896, 0.6218], ["Ge", 0.2108, 0.7086, 0.8792], ["O", 0.3651, 0.2371, 0.2996], ["O", 0.5085, 0.2467, 0.12], ["O", 0.3546, 0.9991, 0.2861], ["O", 0.5886, 0.2268, 0.6106], ["Ge", 0.1621, 0.2142, 0.6052], ["O", 0.7413, 0.811, 0.316], ["O", 0.7244, 0.189, 0.1695], ["Si", 0.0097, 0.18, 0.1865], ["Si", 0.8536, 0.9403, 0.8877], ["O", 0.3104, 0.9797, 0.0756]]}, "structure_after_r2scan": {"lattice_angstrom": [[12.358, -0.156, -0.021], [-0.156, 11.699, -0.108], [-0.021, -0.108, 12.539]], "sites_fractional": [["Ge", 0.6158, 0.5232, 0.732], ["O", 0.4396, 0.3316, 0.7234], ["O", 0.0857, 0.6728, 0.8319], ["O", 0.9333, 0.4218, 0.4239], ["O", 0.7781, 0.8148, 0.6014], ["O", 0.7546, 0.9935, 0.9417], ["Ge", 0.2286, 0.4502, 0.9623], ["Ge", 0.6431, 0.5369, 0.0735], ["O", 0.0978, 0.3321, 0.5861], ["Si", 0.9866, 0.0712, 0.4997], ["O", 0.2398, 0.1836, 0.4719], ["O", 0.945, 0.0536, 0.2127], ["Si", 0.3101, 0.3401, 0.7371], ["O", 0.5405, 0.0832, 0.7653], ["O", 0.3266, 0.8047, 0.212], ["O", 0.648, 0.9731, 0.1481], ["O", 0.6967, 0.0647, 0.3474], ["Si", 0.4129, 0.4872, 0.1208], ["O", 0.5104, 0.8418, 0.7676], ["O", 0.1738, 0.0856, 0.9517], ["Ge", 0.6574, 0.9377, 0.2816], ["Ge", 0.9883, 0.3655, 0.885], ["O", 0.0724, 0.0947, 0.5971], ["O", 0.5084, 0.5131, 0.0335], ["Ge", 0.6472, 0.2664, 0.0899], ["Ge", 0.4414, 0.7131, 0.7336], ["O", 0.8322, 0.5931, 0.2989], ["O", 0.8599, 0.7997, 0.9056], ["O", 0.2558, 0.2173, 0.6986], ["O", 0.7791, 0.2714, 0.378], ["O", 0.4582, 0.0994, 0.4562], ["O", 0.6564, 0.23, 0.9567], ["O", 0.7382, 0.5851, 0.9774], ["O", 0.1199, 0.153, 0.2385], ["Si", 0.6398, 0.1302, 0.6928], ["Si", 0.8022, 0.9479, 0.6343], ["O", 0.3802, 0.8872, 0.4974], ["O", 0.9691, 0.4598, 0.7806], ["O", 0.0311, 0.2289, 0.8445], ["Ge", 0.1536, 0.6223, 0.4202], ["Ge", 0.068, 0.0163, 0.2781], ["O", 0.5828, 0.4476, 0.6146], ["Si", 0.3244, 0.68, 0.2626], ["O", 0.7359, 0.2004, 0.7593], ["O", 0.44, 0.6855, 0.5959], ["O", 0.0902, 0.5586, 0.6245], ["Si", 0.2766, 0.9282, 0.2017], ["Ge", 0.3729, 0.2137, 0.4352], ["O", 0.2204, 0.7205, 0.5067], ["O", 0.342, 0.9894, 0.8492], ["Ge", 0.6458, 0.9362, 0.0147], ["Ge", 0.4801, 0.971, 0.8326], ["Si", 0.1628, 0.4537, 0.5841], ["Si", 0.4802, 0.2884, 0.2417], ["O", 0.6506, 0.7888, 0.9978], ["Ge", 0.7791, 0.7282, 0.9974], ["O", 0.3731, 0.6054, 0.1687], ["O", 0.9607, 0.1929, 0.4454], ["Si", 0.6958, 0.1958, 0.306], ["Ge", 0.0411, 0.1257, 0.944], ["Ge", 0.0154, 0.5929, 0.7366], ["O", 0.3059, 0.7255, 0.7701], ["Ge", 0.4263, 0.9702, 0.393], ["O", 0.9157, 0.6824, 0.6956], ["O", 0.0166, 0.6501, 0.4204], ["O", 0.1919, 0.4866, 0.4621], ["O", 0.2012, 0.6382, 0.2905], ["O", 0.0876, 0.426, 0.9732], ["O", 0.5811, 0.2596, 0.3198], ["O", 0.8514, 0.9536, 0.7538], ["O", 0.4656, 0.4227, 0.2209], ["O", 0.2758, 0.3668, 0.8577], ["O", 0.2596, 0.5961, 0.953], ["O", 0.5303, 0.8985, 0.3301], ["O", 0.3104, 0.4142, 0.0697], ["O", 0.6627, 0.426, 0.8246], ["Si", 0.511, 0.3294, 0.6137], ["O", 0.1455, 0.9134, 0.2172], ["O", 0.6921, 0.4071, 0.1139], ["Si", 0.9081, 0.2941, 0.376], ["O", 0.6457, 0.6341, 0.1826], ["O", 0.3967, 0.6781, 0.3719], ["O", 0.0431, 0.9885, 0.4108], ["O", 0.4298, 0.326, 0.5118], ["O", 0.2681, 0.4421, 0.6608], ["O", 0.7085, 0.6313, 0.7021], ["O", 0.9496, 0.286, 0.2527], ["O", 0.8541, 0.3407, 0.926], ["O", 0.0022, 0.2033, 0.0587], ["O", 0.5239, 0.9793, 0.9649], ["O", 0.814, 0.604, 0.5211], ["O", 0.5058, 0.5957, 0.7877], ["Ge", 0.7318, 0.3043, 0.861], ["Ge", 0.3608, 0.7397, 0.4948], ["O", 0.6938, 0.023, 0.6317], ["O", 0.8845, 0.0041, 0.5491], ["O", 0.2006, 0.8319, 0.9515], ["O", 0.8422, 0.7443, 0.1226], ["Ge", 0.2585, 0.9701, 0.9599], ["O", 0.9664, 0.0002, 0.9244], ["Ge", 0.7652, 0.6996, 0.2331], ["Ge", 0.8989, 0.5654, 0.4172], ["Si", 0.804, 0.6829, 0.6281], ["Ge", 0.2159, 0.7078, 0.8752], ["O", 0.3713, 0.2444, 0.3], ["O", 0.5118, 0.2334, 0.1255], ["O", 0.3252, 0.0045, 0.3012], ["O", 0.5887, 0.2206, 0.612], ["Ge", 0.1679, 0.2044, 0.5903], ["O", 0.7398, 0.8225, 0.31], ["O", 0.7286, 0.1951, 0.1798], ["Si", 0.0008, 0.1813, 0.1856], ["Si", 0.8572, 0.9368, 0.8807], ["O", 0.3108, 0.9829, 0.0889]]}, "run_times": ["r²SCAN and HSE06 on the channel's crystal in our DFT code (8 atoms): 26 s on 16 vCPUs (Intel Xeon).", "melt, quench and vibrations of the glass with PET-MAD, 6 runs (114 atoms): 2,387 to 2,602 s each on 4 vCPUs (AMD EPYC).", "r²SCAN relaxation of the glass in our DFT code, 6 runs (114 atoms): 89 to 183 s each on 16 vCPUs (AMD EPYC).", "levels of the glass in our DFT code, once with HSE06 and twice with dielectric-dependent PBE0, 6 runs (114 atoms): 333 to 648 s each on 16 vCPUs (AMD EPYC, Intel Xeon).", "melt and quench of the insulator on the channel with PET-MAD, 10 runs (230 atoms): 925 to 3,990 s each on 16 vCPUs (AMD EPYC).", "r²SCAN relaxation of the stack in our DFT code, 10 runs (230 atoms): 112 to 563 s each on 16 vCPUs (AMD EPYC, Intel Xeon)."]}